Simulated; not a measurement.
{"material": "amorphous SiO₂/largely crystalline HfO₂ with an oxide layer of 50% Li and 50% Sr", "family": "dipole layers between amorphous silica and largely crystalline hafnia", "design": {"dopant": "Sr", "codopant": "Li", "share": 50}, "added_cations_1e14_per_cm2": {"Li": 3.63, "Sr": 3.63}, "method": "Learned potentials made this structure. NEP89 quenched the two films, and PET-MAD relaxed them, and then, with every mass set to 25 u, melted the middle of the stack at 5000 K, held it at 3200 K for 4.5 ps, cooled it to 1400 K in 9 ps and then to 100 K, and relaxed it. r²SCAN at 500 eV (PAW, Γ point, dipole correction) then relaxed it for up to 12 steps, towards 0.12 eV/Å. Atoms tagged 0 stayed where the potentials put them, and those tagged 2 moved as one body. The undoped stacks' and crystalline oxides' values were calculated beforehand in the DFT code, with the same PAW files. A threshold shift is the vacuum step of a blank, which is the same stack with a layer of HfO₂, less this stack's.", "check_against_measurements": "This method missed its check: for six elements, differences between mean shifts were 0.32 V off, where 0.25 was allowed and predicting no change gives 0.44. That supports a large change's direction, and not its size. The other quantities are unchecked. No measured shift was compared for Li. Measured with Sr alone, in other stacks: the most negative of five caps of unknown dose (Kirsch et al., Applied Physics Letters, 2008), whose shifts were 0.25 to 0.6 V in size (Sivasubramani et al., VLSI Symposium 2007).", "limits": "There is no silicon channel, gate metal or fixed charge, and the layer was put at the interface by hand. The potentials have no explicit long-range electrostatics. PET-MAD's energies favour large dipoles more than r²SCAN's do, so it probably exaggerates differences between layers. The slab's free faces can set its gap. The melt's height is fixed by an assumed volume for each oxide, which the added thickness mostly repeats.", "note": "This is one small glass. Its step scatters from glass to glass by 0.6 to 1.2 V, depending on the layer, so only the mean of many is a prediction. A state's shares are as the DFT code divides it among the atoms, and another division would give other shares.", "zero_of_the_shifts": "The blank only adds HfO₂ to HfO₂, which should shift nothing, yet its vacuum step lies 0.26 ± 0.05 V from that of the stack with no layer, for an unknown cause. So the zero of these shifts is unsure by about that much, and those from the blank were mostly more negative than the measured ones.", "threshold_shift_of_all_cells_V": {"mean": -0.884, "standard_error": 0.082, "cells": 128, "mean_from_the_stack_with_no_layer": -0.619}, "r2SCAN": {"vacuum_step_hafnia_less_silica_eV": -1.011, "slab_gap_eV": 3.916, "highest_filled_state_shares": {"O": 0.93, "Si": 0.05, "Hf": 0.0, "Li": 0.02, "Sr": 0.0}, "lowest_empty_state_shares": {"O": 0.53, "Si": 0.04, "Hf": 0.34, "Li": 0.03, "Sr": 0.06}, "threshold_shift_V": 0.244, "largest_force_left_eV_per_angstrom": 0.048, "dopants": {"Li": {"effective_coordination_number": 2.84, "oxygen_bond_angstrom": 1.891, "share_of_its_oxygens_on_Si": 0.45, "share_of_its_oxygens_on_Hf": 0.64}, "Sr": {"effective_coordination_number": 5.18, "oxygen_bond_angstrom": 2.548, "share_of_its_oxygens_on_Si": 0.61, "share_of_its_oxygens_on_Hf": 0.61}}, "Si_O_Si_bridges": 43, "oxygens_on_one_Si": 10, "O_O_bonds": 0}, "structure_from_the_learned_potentials": {"cell_angstrom": [10.5, 10.5, 28.0], "elements": "O Si Si O O Si Si O O Si O O O O O O Si Si O O O O O Si O O O O O Si O O Si Si Si O O O O O Si O Si O O Si O Si O O O O O O Si Si Si O Si O Si O O O O O Si Si Si O O O O O Hf O O O O O Hf O Hf O Hf O O O O Hf O O O O O Hf O Hf Hf O Hf O O Hf Hf O O O O Hf O O Hf O O Hf Hf O Hf Hf O Hf Hf O O O Hf O O O O Hf O Hf O O Hf Hf O O O O O O O O Li Sr Sr O Li Sr Sr O O O Li Li", "tags": "10001001011011011111001100001111101001110010110010011001110010110010011122221221212122121122222112222121121211221221121211111121211221122211111111111111111111", "positions_angstrom": [[1.622, 2.843, 10.846], [0.858, 0.258, 6.452], [0.683, 7.931, 6.104], [0.767, 7.976, 7.734], [4.894, 2.165, 14.436], [5.648, 7.048, 6.359], [1.409, 3.101, 6.517], [3.918, 5.792, 13.136], [6.904, 7.275, 5.306], [3.945, 0.58, 10.918], [0.443, 9.216, 12.056], [8.52, 2.298, 7.98], [4.914, 1.316, 11.95], [6.923, 0.713, 13.503], [2.857, 6.079, 7.824], [2.575, 0.153, 11.786], [2.674, 6.417, 12.341], [5.814, 1.89, 13.173], [9.09, 7.489, 11.197], [1.982, 8.812, 9.962], [10.346, 3.455, 6.259], [1.143, 9.414, 5.57], [1.013, 5.11, 15.411], [9.605, 9.006, 11.144], [4.306, 6.373, 5.703], [8.108, 4.556, 6.758], [7.948, 8.412, 7.391], [8.141, 2.042, 5.506], [8.434, 9.951, 11.806], [7.59, 2.536, 9.328], [7.842, 5.285, 11.817], [2.438, 6.053, 10.751], [5.366, 8.178, 10.217], [8.178, 8.204, 5.77], [8.07, 10.103, 13.44], [1.36, 10.481, 7.975], [1.685, 6.778, 5.576], [3.504, 1.477, 9.654], [6.503, 9.03, 9.388], [2.874, 8.071, 12.358], [8.206, 0.493, 6.06], [6.148, 6.028, 7.507], [8.121, 3.638, 12.059], [6.993, 0.261, 7.155], [1.25, 6.224, 13.123], [2.005, 9.145, 11.552], [1.627, 2.932, 8.104], [8.802, 3.104, 6.583], [9.992, 9.448, 9.639], [5.395, 8.51, 7.088], [6.852, 3.969, 9.009], [8.534, 2.937, 10.663], [4.48, 6.991, 9.606], [9.749, 0.4, 6.574], [2.838, 5.842, 6.23], [2.511, 2.867, 9.54], [7.875, 6.52, 10.757], [6.454, 7.346, 11.185], [6.639, 9.308, 7.823], [1.596, 1.596, 5.884], [0.668, 6.508, 14.625], [2.412, 4.269, 5.944], [4.594, 9.527, 10.747], [6.671, 1.343, 9.697], [9.667, 7.594, 5.581], [8.064, 9.692, 5.065], [3.32, 5.792, 9.383], [0.899, 9.18, 8.825], [7.376, 5.182, 8.075], [8.101, 6.149, 9.207], [6.65, 3.187, 12.646], [3.554, 4.182, 9.421], [4.54, 6.576, 21.124], [4.21, 8.325, 22.934], [3.061, 10.076, 22.508], [7.018, 4.826, 22.888], [0.107, 6.568, 17.455], [9.463, 8.328, 22.932], [7.061, 10.079, 20.929], [2.553, 3.217, 17.176], [0.397, 1.326, 21.402], [1.061, 8.03, 15.171], [5.654, 4.825, 21.41], [0.172, 8.36, 19.29], [3.064, 3.075, 22.506], [1.766, 4.831, 22.884], [5.153, 3.104, 17.308], [7.067, 6.57, 20.927], [7.756, 3.394, 17.657], [9.542, 9.953, 18.642], [4.537, 3.076, 21.115], [4.536, 10.078, 21.124], [9.788, 6.579, 21.119], [1.765, 1.326, 22.874], [9.462, 4.831, 22.935], [3.924, 10.074, 18.605], [2.898, 6.071, 17.032], [8.317, 6.576, 22.512], [5.652, 1.328, 21.413], [9.46, 1.322, 22.93], [8.315, 3.077, 22.517], [0.26, 10.065, 16.962], [1.812, 3.08, 20.922], [3.756, 3.148, 18.906], [6.359, 4.931, 17.398], [7.067, 3.076, 20.93], [5.344, 1.42, 19.294], [9.788, 3.08, 21.126], [3.115, 10.47, 16.79], [1.531, 1.379, 17.084], [9.782, 10.076, 21.114], [7.021, 8.325, 22.88], [1.323, 4.917, 17.53], [1.812, 10.073, 20.921], [1.816, 6.575, 20.922], [9.362, 2.858, 18.843], [9.397, 6.724, 18.986], [4.206, 1.33, 22.934], [6.729, 8.252, 17.883], [3.064, 6.575, 22.51], [8.188, 1.06, 18.553], [6.439, 1.534, 17.72], [3.844, 6.606, 18.733], [8.391, 9.115, 16.91], [10.22, 4.755, 19.261], [2.905, 8.379, 18.63], [0.403, 4.83, 21.407], [2.667, 4.859, 19.159], [1.768, 8.328, 22.879], [5.79, 10.13, 17.384], [9.466, 10.45, 14.211], [8.315, 10.075, 22.51], [7.018, 1.33, 22.889], [9.569, 8.766, 15.374], [0.111, 1.257, 19.193], [4.208, 4.822, 22.929], [0.401, 8.329, 21.404], [5.65, 8.327, 21.41], [10.48, 3.063, 17.211], [6.441, 4.956, 15.443], [5.246, 4.863, 19.211], [2.846, 1.316, 18.871], [1.726, 1.402, 15.13], [5.332, 8.385, 19.318], [8.193, 8.429, 19.252], [9.234, 3.388, 13.18], [1.331, 8.076, 17.675], [9.034, 4.286, 15.39], [3.767, 4.245, 15.151], [5.376, 6.808, 17.303], [3.647, 1.043, 15.224], [6.282, 6.533, 13.654], [0.7, 1.871, 12.782], [7.829, 6.298, 17.792], [9.53, 6.742, 14.688], [7.712, 8.687, 14.139], [1.92, 9.662, 15.551], [6.915, 10.492, 10.692]]}, "structure_after_r2SCAN": {"cell_angstrom": [10.5, 10.5, 28.0], "elements": "O Si Si O O Si Si O O Si O O O O O O Si Si O O O O O Si O O O O O Si O O Si Si Si O O O O O Si O Si O O Si O Si O O O O O O Si Si Si O Si O Si O O O O O Si Si Si O O O O O Hf O O O O O Hf O Hf O Hf O O O O Hf O O O O O Hf O Hf Hf O Hf O O Hf Hf O O O O Hf O O Hf O O Hf Hf O Hf Hf O Hf Hf O O O Hf O O O O Hf O Hf O O Hf Hf O O O O O O O O Li Sr Sr O Li Sr Sr O O O Li Li", "tags": "10001001011011011111001100001111101001110010110010011001110010110010011122221221212122121122222112222121121211221221121211111121211221122211111111111111111111", "positions_angstrom": [[1.646, 2.865, 10.833], [0.858, 0.258, 6.452], [0.683, 7.931, 6.104], [0.767, 7.976, 7.734], [4.871, 2.097, 14.377], [5.648, 7.048, 6.359], [1.409, 3.101, 6.517], [3.804, 5.731, 13.01], [6.904, 7.275, 5.306], [3.904, 0.549, 10.871], [0.409, 9.198, 12.016], [8.52, 2.298, 7.98], [4.894, 1.271, 11.881], [6.914, 0.735, 13.402], [2.857, 6.079, 7.824], [2.553, 0.136, 11.767], [2.584, 6.401, 12.229], [5.776, 1.876, 13.093], [9.081, 7.478, 11.175], [1.984, 8.814, 9.949], [10.346, 3.455, 6.259], [1.143, 9.414, 5.57], [0.89, 5.095, 15.19], [9.577, 8.996, 11.091], [4.306, 6.373, 5.703], [8.108, 4.556, 6.758], [7.948, 8.412, 7.391], [8.141, 2.042, 5.506], [8.396, 9.959, 11.691], [7.567, 2.525, 9.307], [7.798, 5.268, 11.77], [2.368, 6.066, 10.642], [5.357, 8.16, 10.186], [8.178, 8.204, 5.77], [8.026, 10.098, 13.317], [1.36, 10.481, 7.975], [1.685, 6.778, 5.576], [3.471, 1.448, 9.608], [6.497, 9.026, 9.381], [2.838, 8.047, 12.326], [8.206, 0.493, 6.06], [6.148, 6.028, 7.507], [8.05, 3.629, 12.008], [6.993, 0.261, 7.155], [1.127, 6.222, 12.924], [1.972, 9.136, 11.538], [1.627, 2.932, 8.104], [8.802, 3.104, 6.583], [9.978, 9.442, 9.596], [5.395, 8.51, 7.088], [6.852, 3.969, 9.009], [8.509, 2.894, 10.641], [4.492, 6.953, 9.593], [9.749, 0.4, 6.574], [2.838, 5.842, 6.23], [2.522, 2.862, 9.522], [7.865, 6.515, 10.742], [6.444, 7.344, 11.155], [6.639, 9.308, 7.823], [1.596, 1.596, 5.884], [0.562, 6.504, 14.428], [2.412, 4.269, 5.944], [4.557, 9.497, 10.701], [6.616, 1.346, 9.635], [9.667, 7.594, 5.581], [8.064, 9.692, 5.065], [3.326, 5.77, 9.354], [0.899, 9.18, 8.825], [7.376, 5.182, 8.075], [8.103, 6.154, 9.19], [6.562, 3.183, 12.539], [3.583, 4.165, 9.407], [4.33, 6.618, 20.841], [4.0, 8.367, 22.652], [2.852, 10.118, 22.226], [6.809, 4.868, 22.606], [-0.045, 6.615, 17.175], [9.253, 8.37, 22.649], [6.852, 10.121, 20.647], [2.369, 3.235, 16.965], [0.188, 1.368, 21.12], [0.992, 8.007, 14.979], [5.445, 4.867, 21.128], [-0.014, 8.397, 19.013], [2.855, 3.117, 22.224], [1.557, 4.873, 22.602], [4.962, 3.17, 17.055], [6.858, 6.612, 20.645], [7.574, 3.437, 17.4], [9.352, 9.989, 18.397], [4.328, 3.118, 20.833], [4.326, 10.12, 20.842], [9.579, 6.621, 20.836], [1.555, 1.368, 22.592], [9.252, 4.873, 22.653], [3.79, 10.095, 18.343], [2.783, 6.05, 16.763], [8.108, 6.618, 22.229], [5.443, 1.37, 21.131], [9.25, 1.364, 22.648], [8.106, 3.119, 22.234], [0.141, 10.059, 16.731], [1.602, 3.122, 20.64], [3.589, 3.182, 18.659], [6.178, 4.972, 17.145], [6.858, 3.118, 20.648], [5.188, 1.47, 19.003], [9.578, 3.122, 20.844], [2.983, 10.488, 16.535], [1.388, 1.39, 16.858], [9.572, 10.118, 20.831], [6.811, 8.368, 22.598], [1.17, 4.937, 17.296], [1.602, 10.115, 20.639], [1.607, 6.617, 20.64], [9.18, 2.882, 18.564], [9.23, 6.758, 18.705], [3.997, 1.372, 22.652], [6.573, 8.288, 17.629], [2.854, 6.617, 22.227], [8.01, 1.102, 18.233], [6.26, 1.586, 17.411], [3.685, 6.642, 18.452], [8.261, 9.14, 16.691], [10.047, 4.793, 18.979], [2.746, 8.411, 18.355], [0.193, 4.872, 21.125], [2.499, 4.906, 18.919], [1.559, 8.37, 22.596], [5.645, 10.16, 17.12], [9.424, 10.433, 14.074], [8.106, 10.117, 22.228], [6.808, 1.372, 22.607], [9.499, 8.745, 15.221], [-0.076, 1.285, 18.922], [3.999, 4.864, 22.647], [0.192, 8.371, 21.121], [5.44, 8.369, 21.128], [10.312, 3.083, 16.958], [6.29, 4.943, 15.202], [5.074, 4.914, 18.952], [2.686, 1.328, 18.62], [1.636, 1.466, 14.904], [5.159, 8.418, 19.042], [8.009, 8.452, 19.017], [9.143, 3.371, 13.136], [1.145, 8.162, 17.456], [8.87, 4.388, 15.248], [3.59, 4.155, 14.937], [5.231, 6.857, 17.018], [3.506, 0.992, 14.983], [6.077, 6.613, 13.579], [0.56, 1.876, 12.685], [7.677, 6.326, 17.508], [9.434, 6.754, 14.482], [7.625, 8.687, 13.978], [1.846, 9.616, 15.334], [6.843, 10.513, 10.663]]}, "run_times": ["melt and quench of 2 cells with the learned potential PET-MAD, 64 runs (158 atoms): 2,682 to 5,552 s each on 4 vCPUs (AMD EPYC, Intel Xeon).", "r²SCAN relaxation, 128 runs (158 atoms): 75 to 1,528 s each on 16 vCPUs (AMD EPYC, Intel Xeon).", "HSE06 single point, 4 runs (158 atoms): 374 to 922 s each on 16 vCPUs (AMD EPYC, Intel Xeon)."]}